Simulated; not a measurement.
{"formula": "Tl6I3ClF2", "space_group": "C2/m", "property": "electric field gradients and quadrupole couplings", "method": {"name": "r²SCAN+rVV10", "program": "dft", "known_error": "In our tests on 74 crystals, 83 quadrupole couplings of various elements lay typically 10% from the measured ones, and within 25% four times in five, though small ones can be far off."}, "notes": ["The gradients are for atoms at rest. Vzz is the tensor's principal value of largest size. A coupling is the size of eQVzz/h, for the isotope's tabulated quadrupole moment Q (Stone, IAEA, INDC(NDS)-0833, 2021). A site's number counts its element's sites in the structure's order.", "Spin–orbit coupling is left out, which can move the gradients at and beside Tl and I. In our tests it moved some heavy elements' by next to nothing, and Bi's in Bi₂Se₃ by over half.", "We haven't compared a gradient at Tl1 and Tl2 with measurement, so the known error doesn't cover it.", "The remaining notes are on the crystal's structure and ground state.", "Without spin–orbit coupling, the gap in r²SCAN+rVV10 of a halide of Tl or Pb is typically about 10% too narrow.", "With spin–orbit coupling a gap in r²SCAN+rVV10 is usually too narrow, so it needn't be nearer the real one than the gap without."], "caution": "Some of these results are doubtful; see the notes after them.", "values": {"sites": {"Tl1": {"Vzz_1e21_V_per_m2": 5.57, "asymmetry": 0.91}, "Tl2": {"Vzz_1e21_V_per_m2": -3.82, "asymmetry": 0.72}, "I1": {"Vzz_1e21_V_per_m2": 9.68, "asymmetry": 0.77, "isotope": "127I", "quadrupole_coupling_size_MHz": 161, "highest_NQR_line_MHz": 44.2}, "I2": {"Vzz_1e21_V_per_m2": 9.26, "asymmetry": 0.12, "isotope": "127I", "quadrupole_coupling_size_MHz": 154, "highest_NQR_line_MHz": 46.1}, "Cl": {"Vzz_1e21_V_per_m2": -2.73, "asymmetry": 0.01, "Vzz_axis": "at 68° to its shortest bond (to Tl)", "isotope": "35Cl", "quadrupole_coupling_size_MHz": 5.39, "highest_NQR_line_MHz": 2.69}, "F": {"Vzz_1e21_V_per_m2": -0.75, "asymmetry": 0.24}}}, "structure": {"cell": {"a": 7.791, "b": 13.552, "c": 7.643, "beta": 110.1}, "sites": [["Tl", "4i", 0.1997, 0, 0.681], ["Tl", "8j", 0.2552, 0.1813, 0.3095], ["I", "2a", 0, 0, 0], ["I", "4g", 0, 0.3461, 0], ["Cl", "2d", 0, 0.5, 0.5], ["F", "4h", 0, 0.174, 0.5]], "relaxed_in": "r²SCAN+rVV10", "starting_structure": "a calculated one from the Alexandria database"}, "ground_state": {"method": "r²SCAN+rVV10", "program": "dft", "energy_above_hull_meV_per_atom": 66, "magnetic_order": "none"}, "notes_on_the_results": {"notes": ["By Löwdin's projections, Cl's p orbital along the axis of Vzz holds 1.85 electrons, and the two across it 1.78 each on average. These counts move charge from anions to cations, so they compare only between sites with like neighbours, and to about 0.03 electron. In our tests an imbalance of under 0.2 electron followed the gradient poorly.", "Where the asymmetry is near 1, Vzz's sign and axis say little.", "The remaining notes are on the crystal's structure and ground state.", "The crystal's relaxation moved far from the starting structure."]}, "run_times": {"this_property": ["r²SCAN+rVV10 single point with electric field gradients (12 atoms, 5×5×5 k-mesh): 14 s on 16 vCPUs (Intel Xeon).", "r²SCAN+rVV10 single point (12 atoms, 5×5×5 k-mesh): 17 s on 16 vCPUs (Intel Xeon).", "Together these used 8.3 vCPU-minutes."]}}